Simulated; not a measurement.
{"formula": "CaY5", "space_group": "Amm2", "property": "electric field gradients and quadrupole couplings", "method": {"name": "r²SCAN", "program": "dft", "known_error": "In our tests on 74 crystals, none a known magnet or with a U, 83 quadrupole couplings lay typically 10% from the measured ones, but small ones can be far off, and in four salts with nearly degenerate d orbitals Fe's Mössbauer splittings were mostly 1.6 to 3 times too large."}, "notes": ["The gradients are for atoms at rest. Vzz is the tensor's principal value of largest size. A coupling is the size of eQVzz/h, for the isotope's tabulated quadrupole moment Q (Stone, IAEA, INDC(NDS)-0833, 2021). A site's number counts its element's sites in the structure's order.", "The gradients are those of the magnetic state, whose order, uneven filling of the orbitals or slight distortion can give a site a gradient or an asymmetry that the structure's symmetry forbids. Where it makes a site's atoms differ, the largest is given. An NQR line leaves out the hyperfine field of that order, which would split it.", "The remaining notes are on the crystal's structure and ground state.", "r²SCAN can give a metal moments that are too large, or that the real one lacks, and can choose the wrong order."], "caution": "The crystal's structure or ground state is in some doubt; see the notes after the results.", "values": {"sites": {"Ca": {"Vzz_1e21_V_per_m2": -0.52, "asymmetry": 0.01, "Vzz_axis": "along c", "isotope": "43Ca", "quadrupole_coupling_size_MHz": 0.517, "highest_NQR_line_MHz": 0.111}, "Y1": {"Vzz_1e21_V_per_m2": 0.95, "asymmetry": 0.37}, "Y2": {"Vzz_1e21_V_per_m2": 0.75, "asymmetry": 0.27}, "Y3": {"Vzz_1e21_V_per_m2": 1.44, "asymmetry": 0.73}, "Y4": {"Vzz_1e21_V_per_m2": 2.25, "asymmetry": 0.29}, "Y5": {"Vzz_1e21_V_per_m2": -0.2, "asymmetry": 0.12}}}, "structure": {"cell": {"a": 5.916, "b": 3.658, "c": 19.131}, "sites": [["Ca", "2a", 0, 0, 0], ["Y", "2a", 0, 0, 0.3308], ["Y", "2a", 0, 0, 0.6684], ["Y", "2b", 0.5, 0, 0.112], ["Y", "2b", 0.5, 0, 0.4411], ["Y", "2b", 0.5, 0, 0.7769]], "relaxed_in": "r²SCAN", "starting_structure": "a calculated one from the Alexandria database"}, "ground_state": {"method": "r²SCAN", "program": "dft", "energy_above_hull_meV_per_atom": 44, "magnetic_order": "antiferromagnetic", "kind_of_order_is_decided_in_this_method": false}, "notes_on_the_results": {"notes": ["At Y1, Y2, Y3, Y4 and Y5, a coarser mesh of k-points may change the gradient by up to a quarter, or by 0.04 × 10²¹ V/m² where it is small.", "The remaining notes are on the crystal's structure and ground state.", "The magnetic order is undecided, since the lowest states are too close to rank with confidence.", "In its magnetic order, a distortion shifts atoms by up to 0.02 Å, which is averaged out in the structure that is given."]}, "run_times": {"this_property": ["r²SCAN single point with electric field gradients, 2 runs (12 atoms, spin-polarised): 97 s (240 k-points) and 2.0 min (480 k-points) on 16 vCPUs."]}}